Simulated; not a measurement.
{"formula": "Mg2In6Sn", "space_group": "P-1", "property": "Bader charges", "method": {"name": "r²SCAN, with Bader's analysis of the density", "program": "our DFT code", "known_error": "In our tests on over 100 crystals, our DFT code's and VASP's mean charges of an element differed by 0.01 e in the median, and by about 0.3 e at most, in perchlorates, where our DFT code's match a calculation with all the electrons."}, "notes": ["Sites are numbered by element in the order of the structure's list, and are given only where an element's atoms differ by 0.05 e or more.", "A Bader charge is not an oxidation state: in a salt it's usually smaller, and in an alloy it also counts how the atoms share the space.", "Our own script averages the atoms' charges, and gives any maximum of the density on a bond between two like atoms of a non-metal or metalloid to those atoms.", "Electrons between the atoms, as in an electride, count as an atom's unless the density has a maximum there.", "The values leave out spin–orbit coupling."], "values": {"mean_charges_e": {"Mg": 1.45, "In": -0.37, "Sn": -0.7}, "charges_of_unlike_sites_e": {"In1": -0.43, "In2": -0.55, "In3": -0.13}, "mean_basin_volumes_Å3": {"Mg": 8.1, "In": 29.7, "Sn": 32.7}}, "structure": {"cell": {"a": 4.689, "b": 7.23, "c": 7.065, "alpha": 97.6, "beta": 101.63, "gamma": 100.44}, "sites": [["Mg", "2i", 0.3199, 0.6722, 0.0031], ["In", "2i", 0.1022, 0.2985, 0.6824], ["In", "2i", 0.2961, 0.402, 0.3024], ["In", "2i", 0.3722, 0.9346, 0.6701], ["Sn", "1a", 0, 0, 0]], "relaxed_in": "r²SCAN", "starting_structure": "a calculated one from the Alexandria database"}, "ground_state": {"method": "r²SCAN", "program": "our DFT code", "energy_above_hull_meV_per_atom": 53, "magnetic_order": "none"}, "run_times": {"this_property": ["Our DFT code, r²SCAN single point with Bader charges (9 atoms, 396 k-points): 20 s on 16 vCPUs (AMD EPYC)."]}}